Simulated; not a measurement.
{"formula": "Cs5K3Cl8", "space_group": "R-3m", "property": "refractive index and optical absorption", "method": {"name": "r²SCAN+rVV10 by independent particles, moved to HSE06's gap, without excitons, local fields, phonons or spin–orbit coupling", "program": "dft", "known_error": "In our tests on 54 crystals with direct gaps over 1.2 eV, it missed the refractive index measured below the gap by 3% on average, while Abbe numbers were about a quarter too high, and absorption near the edge was often only half the measured."}, "notes": ["The onsets rest on HSE06's gap, which is too narrow in such halides, and leave out excitons, which lower a real edge and so take back part of that error. In our tests on five, that gap lay from 1.5 eV under the measured edge of absorption to 0.3 above it.", "The remaining notes are on the crystal's structure and ground state.", "The gap of a halide in r²SCAN+rVV10 is typically 25 to 35% too narrow, by our tests."], "caution": "Some of these results are doubtful; see the notes after them.", "structure": {"cell": {"a": 9.399, "c": 23.323}, "sites": [["Cs", "3a", 0, 0, 0], ["Cs", "3b", 0, 0, 0.5], ["Cs", "9d", 0.5, 0, 0.5], ["K", "9e", 0.5, 0, 0], ["Cl", "6c", 0, 0, 0.259], ["Cl", "18h", 0.1597, 0.8403, 0.5902]], "relaxed_in": "r²SCAN+rVV10", "starting_structure": "a calculated one from the Alexandria database"}, "values": {"refractive_index_at_long_wavelengths": 1.57, "electronic_permittivity": 2.47, "refractive_index_at_589_nm": 1.59, "birefringence_at_long_wavelengths": 0.001, "birefringence_at_589_nm": 0.002, "abbe_number": 49, "onset_of_direct_absorption_at_1_per_μm_eV": 6.31, "onset_above_band_gap_eV": 0.16, "onset_of_direct_absorption_at_10_per_μm_eV": 6.87, "direct_absorption_at_589_nm_per_μm": 0, "efficiency_of_an_ideal_solar_cell_0.5_μm_thick_by_direct_absorption_percent": 0.0}, "ground_state": {"method": "r²SCAN+rVV10", "program": "dft", "energy_above_hull_meV_per_atom": 43, "magnetic_order": "none"}, "notes_on_the_results": {"notes": ["Every transition is moved up by 0.82 eV, which makes the least direct gap 6.15 eV, as in HSE06. That is also its band gap.", "The transition across r²SCAN+rVV10's least direct gap, at Γ, is allowed: its Kane energy 2|p|²/m is 1.23 eV, as a mean over polarisations (1.4 across c and 0.84 along c). That is summed over the 3 transitions within about 0.03 eV of the lowest.", "The polarisations' onsets lie close together: their spread, from where one reaches 1 per μm to where all do, is 0.01 eV.", "Up to 13 eV, the mean ε₂, smoothed by 0.1 eV, has peaks of 2.8 at 9.0 eV, 3.9 at 10.4 eV and 2.6 at 11.5 eV.", "Spin–orbit coupling, which is left out, narrows the band gap by 0.07 eV, and may move the onsets by as much."]}, "run_times": {"this_property": ["HSE06 single point (16 atoms, 2×2×2 k-mesh): 11 s on 16 vCPUs (Intel Xeon).", "r²SCAN+rVV10 single point with independent-particle optics (16 atoms, 3×3×3 k-mesh, 165 bands, k·p interpolation between the k-points): 43 s on 4 vCPUs (Intel Xeon).", "r²SCAN+rVV10 single point with independent-particle optics (16 atoms, 3×3×3 k-mesh, 1 k-point for the optics, 54 empty bands): 36 s on 4 vCPUs (Intel Xeon).", "Together these used 8.2 vCPU-minutes."]}}